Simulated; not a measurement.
{"kind": "the pinning of a ferroelectric domain wall by a point defect", "material": "GaN", "phase": "wurtzite (P6₃mc), whose non-polar parent has flat hexagonal layers. That phase is assumed, and needn't be the stable one, nor switch in practice", "condition": "on its own relaxed lattice", "wall": "180° wall on (10-10), the zigzag inversion boundary IDB*", "defect": "Cr in place of Ga, neutral", "site": "at (0.333, 0.667, 0) of the non-polar parent's cell", "method": "Plane-wave PAW DFT at 0 K, with no applied field and no zero-point energy, in our DFT code, whose builds are named with the runs below. The main method is r²SCAN+rVV10, on whose forces the structures were relaxed. The periodic cell has 216 sites and two walls, and is 25 Å long. Its vectors are held at the clean cell's, midway through a step. The defect repeats every 9.5 Å along the wall, one to 99 Å², and every energy is for that area. One wall was put at 4 places, 2.8 Å apart. At each, the defect began on its own site, wherever the switching had carried that, and its diffusion wasn't searched. Deep in a domain the defect lies 7.3 Å or more from either wall. Each time DFT relaxed it, the learned potential PET-MAD then relaxed 11 shaken copies, and DFT tried the lowest other forms that it found, and those from the wall's other places, if any. A wall's stated distance leaves out any slide or lean of under a fifth of a step. At its lowest place, the host's moves and any empty site count from a clean cell whose wall lies only about there, which can shift them by 0.1 Å or more. A climbing elastic band joins each place to the next. It began on the clean wall's path, and on another too where PET-MAD found a lower one from other orders of the moving rows. The wall was held flat, so that all the rows of atoms in one plane reverse together, and PET-MAD proposed the band's steps. A wall that moves row by row meets lower barriers. The values in r²SCAN, PBEsol, LDA and HSE06 are single points on the main method's structures, stretched to each one's own lattice, which tend to agree better than separate relaxations would. Our DFT code's energies are on a shifted 2×2×1 k-mesh, at a cutoff of 540 eV (510 in HSE06). Its search for lower electronic states was on for each of those points, and the defect's were spin-polarised.", "numerical_checks": "For 55 cases in AlN, GaN and ZnO, a cell of 1.5 or 2 times the area, with longer columns, changed 54 bindings by 0.012 eV on average (7% of their mean size, and 0.15 eV at most, though some under 0.04 eV rose by half or more), and one by 0.22 eV, or 46% (GaN's N vacancy with a charge of +3, which took another form in the wider cell). But the barrier through the defect, less the clean wall's, fell in 46 of the 47 that have one, on average by about 100% of its mean size, and in nine enough to change its sign. For three defects in PbTiO₃, at 2.25 times the area, those two changes were 27% and 87%. For six at HfO₂'s Pbca wall, at twice the area, they were 7% and 104%, and for a charged vacancy the second changed sign. At another of HfO₂'s (010) walls three bindings fell by 8 to 38%, most for a charged vacancy that had held the wall partway through a step. So barriers, and such bindings, hold only for the cell that is named. Other walls of fluorites, and the niobates, hadn't been compared so. In 16 cases VASP's bindings on the same structures differed by 4% on average. Three times as many shaken copies changed none of 15 defects in AlN, HfO₂ and PbTiO₃ by over 1 meV, but shakes can miss a lower form altogether. Only fluorites can have had such starts, and the method says if they did. ", "series": ["The 180° wall on (10-10), the zigzag inversion boundary IDB*, in GaN, on its own relaxed lattice, with a defect at (0.333, 0.667, 0) of the non-polar parent's cell, in a supercell of 216 sites, changing the defect"], "lab_check": "No measured barrier or binding energy was found, nor any directly measured wall energy, so those are unchecked. The main method met five of six marks on walls' structure and gap, which were set beforehand. At GaN's (10-10) wall one domain's Ga layers lie 7.5 pm along c from the other's N layers, against a measured 8 ± 1 (7% less), and the wall expands by 4.7 pm, against 0 ± 4, which is the miss (1.7% of the planes' spacing; Labat et al., doi:10.1021/acsnano.5b03857). That plane is lower than (11-20), as is seen. The gap there is unchanged within 0.4%, where luminescence suggests a fall of 0.55% (arXiv:1607.04036). That met its mark only barely, so small changes of a gap shouldn't be trusted. In GaN with 31% Sc, the steps between facing columns are 2% larger for the metals, and 15% smaller for N, than those imaged in a film that its authors modelled at that share (arXiv:2312.08645).", "doubts": ["Some of these results are doubtful; see the notes after them."], "frame": "The wall lies in the xy plane, with the domain A above it and B below, and a step moves it upwards, so that B grows. From the non-polar parent, A's cations are shifted against its anions towards +x, and B's towards −x, and at a 90° wall both towards +z as well. A row is a line of atoms along x.", "meanings": "The binding energy is how far the lowest of the wall's places lies below the defect deep in the domain that it prefers. It's about zero or negative for a defect that repels the wall. The highest climb is the largest rise from any place to a later one as the wall passes, where steps beyond those calculated are taken to have the clean barrier.", "binding_energy_eV": {"r²SCAN+rVV10": 0.266, "r²SCAN": 0.263, "PBEsol": 0.266, "LDA": 0.285, "HSE06": 0.269}, "energy_deep_in_B_less_that_deep_in_A_eV": {"r²SCAN+rVV10": 0.0, "r²SCAN": 0.0, "PBEsol": 0.0, "LDA": -0.001, "HSE06": 0.0}, "clean_wall's_barrier_eV": {"r²SCAN+rVV10": 3.439, "r²SCAN": 3.418, "PBEsol": 3.305, "LDA": 3.459, "HSE06": 3.425}, "barrier_of_the_step_through_the_defect_upwards_and_downwards_eV": {"r²SCAN+rVV10": [3.291, 3.046], "r²SCAN": [3.274, 3.033], "PBEsol": [3.139, 2.911], "LDA": [3.284, 3.037], "HSE06": [3.305, 3.055]}, "highest_climb_to_pass_the_defect_upwards_and_downwards_eV": {"r²SCAN+rVV10": [3.716, 3.705], "r²SCAN": [3.691, 3.681], "PBEsol": [3.579, 3.571], "LDA": [3.751, 3.744], "HSE06": [3.706, 3.695]}, "agreement": "The methods agree on the sign of the defect's binding energy to the wall, and span 8% of the largest value. The methods agree on the sign of the barrier of the step through the defect, as the mean of its two directions, less the clean wall's, and span 18% of the largest value. The methods agree on the sign of the highest climb to pass the defect, in the harder direction, less the clean wall's barrier, and span 7% of the largest value.", "as_the_wall_passes": {"states": ["defect deep in A", "wall 3.7 Å below the defect", "top of band 1", "wall 0.9 Å below the defect", "top of band 2", "wall 1.8 Å above the defect", "top of band 3", "wall 4.6 Å above the defect", "defect deep in B"], "energies_eV": {"r²SCAN+rVV10": [0.0, -0.011, 3.403, -0.266, 3.025, -0.022, 3.45, 0.004, 0.0], "r²SCAN": [0.0, -0.012, 3.383, -0.263, 3.012, -0.021, 3.429, 0.004, 0.0], "PBEsol": [0.0, -0.007, 3.254, -0.266, 2.873, -0.038, 3.313, 0.005, 0.0], "LDA": [0.0, -0.008, 3.407, -0.286, 2.998, -0.038, 3.466, 0.005, -0.001], "HSE06": [0.0, -0.011, 3.393, -0.27, 3.035, -0.02, 3.436, 0.005, 0.0]}}, "in_r²SCAN+rVV10": {"clean_wall_energy_mJ_per_m2": 343, "single_domain": {"lattice_Å": {"a": 3.177, "c": 5.174}, "change_of_polarisation_as_the_wall_passes_by_Berry_phases_µC_per_cm2": 268.4}, "deep_in_A": {"Cr in place of Ga": {"distances_to_the_nearest_counter_ions_Å": [1.95, 1.97, 1.97, 1.98, 3.15], "Bader_charge": 1.6, "moment_µB": 2.63}, "furthest_move_of_a_host_atom": "N, by 0.09 Å"}, "deep_in_B": {"Cr in place of Ga": {"distances_to_the_nearest_counter_ions_Å": [1.95, 1.97, 1.97, 1.98, 3.15], "Bader_charge": 1.6, "moment_µB": 2.63}, "furthest_move_of_a_host_atom": "N, by 0.09 Å"}, "at_the_lowest_of_the_wall's_places": {"Cr in place of Ga": {"distances_to_the_nearest_counter_ions_Å": [1.96, 1.96, 1.97, 1.98, 3.1], "Bader_charge": 1.59, "moment_µB": 2.65}, "furthest_move_of_a_host_atom": "N, by 0.11 Å"}}, "from_the_last_filled_level_to_the_first_empty_one_on_the_k-mesh_deep_in_A_deep_in_B_and_at_the_lowest_place_eV": {"r²SCAN+rVV10": [0.99, 0.98, 1.15], "HSE06": [2.49, 2.49, 2.68], "with_the_walls_and_no_defect": {"r²SCAN+rVV10": 3.28, "HSE06": 4.11}}, "structure_in_r²SCAN+rVV10": {"about": "The atoms within 3.9 Å of the defect at the lowest of the wall's places, in Å from it.", "atoms": ["Cr 0.000 0.000 0.000", "N -0.556 1.598 0.990", "N 0.038 0.048 -1.961", "N -0.565 -1.580 1.025", "N 1.983 0.018 0.046", "Ga 1.990 0.034 -1.898", "N -3.099 0.017 0.063", "Ga -2.500 -1.578 0.972", "Ga -2.496 1.612 0.963", "Ga 0.064 -3.152 0.093", "Ga 0.064 3.186 0.082", "Ga 2.645 -1.561 0.951", "Ga 2.644 1.600 0.945", "Ga 0.086 1.599 2.813", "Ga 0.087 -1.572 2.831", "Ga -0.620 -1.563 -2.772", "Ga -0.621 1.637 -2.784", "N 0.000 -3.139 -1.859", "Ga -3.185 0.029 -1.883", "N 0.002 3.206 -1.867", "N 2.042 -3.157 0.073", "N -0.560 0.018 3.731", "N 2.043 3.198 0.069", "N 2.034 -1.568 2.801", "N 2.033 1.606 2.796"]}, "notes_on_the_results": {"doubts": ["In LDA the filled and empty levels of one structure lie only 0.08 eV apart, so its charges may not be where they are named."]}, "run_times": ["r²SCAN+rVV10 relaxation of the unit cell in our DFT code, with starts or steps proposed by the learned potential PET-MAD, and its Berry phases (4 atoms): 25 s on 8 vCPUs (AMD EPYC).", "r²SCAN+rVV10 relaxations and elastic bands of a clean wall in our DFT code, with starts or steps proposed by the learned potential PET-MAD (36 atoms): 317 s on 8 vCPUs (AMD EPYC).", "r²SCAN+rVV10 single points in our DFT code, with a search for lower electronic states (36 atoms): 57 s on 8 vCPUs (AMD EPYC).", "r²SCAN+rVV10 relaxations and elastic bands of the clean wall in the defect's cell, in our DFT code, with starts or steps proposed by the learned potential PET-MAD (216 atoms): 1,612 s on 32 vCPUs (AMD EPYC).", "r²SCAN+rVV10 relaxations of the defect with the wall at one place, in our DFT code, with starts or steps proposed by the learned potential PET-MAD, 6 runs (216 atoms): 196 to 547 s each on 32 vCPUs (AMD EPYC).", "r²SCAN+rVV10 relaxations in our DFT code, where the defect's forms at the wall's places differed, from each other's: 5 s on 32 vCPUs (AMD EPYC).", "r²SCAN+rVV10 elastic bands of one step of the wall, in our DFT code, with starts or steps proposed by the learned potential PET-MAD, 3 runs (216 atoms): 2,976 to 4,629 s each on 32 vCPUs (AMD EPYC).", "r²SCAN+rVV10 single points in our DFT code, with a search for lower electronic states, 2 runs (216 atoms): 145 to 10,991 s each on 32 vCPUs (AMD EPYC, Intel Xeon).", "r²SCAN relaxation of the unit cell in our DFT code, with starts or steps proposed by the learned potential PET-MAD, and its Berry phases (4 atoms): 25 s on 8 vCPUs (AMD EPYC).", "r²SCAN single points in our DFT code, with a search for lower electronic states, 2 runs (216 atoms): 123 to 4,093 s each on 32 vCPUs (AMD EPYC).", "PBEsol relaxation of the unit cell in our DFT code, with starts or steps proposed by the learned potential PET-MAD, and its Berry phases (4 atoms): 22 s on 8 vCPUs (AMD EPYC).", "PBEsol single points in our DFT code, with a search for lower electronic states, 2 runs (216 atoms): 95 to 3,389 s each on 32 vCPUs (AMD EPYC).", "LDA relaxation of the unit cell in our DFT code, with starts or steps proposed by the learned potential PET-MAD, and its Berry phases (4 atoms): 28 s on 8 vCPUs (AMD EPYC).", "LDA single points in our DFT code, with a search for lower electronic states, 2 runs (216 atoms): 84 to 3,994 s each on 32 vCPUs (AMD EPYC, Intel Xeon).", "HSE06 relaxation of the unit cell in our DFT code, with starts or steps proposed by the learned potential PET-MAD (4 atoms): 28 s on 8 vCPUs (AMD EPYC).", "HSE06 single points in our DFT code, with a search for lower electronic states (216 atoms): 105 s on one H200.", "HSE06 single points in our DFT code, with a search for lower electronic states (216 atoms): 25,662 s on 60 vCPUs (AMD EPYC)."]}